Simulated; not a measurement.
{"formula": "YSiTe3", "space_group": "P-31m", "property": "dielectric response", "method": {"name": "r²SCAN perturbation theory for the field, and r²SCAN+rVV10 finite displacements for the vibrations, at 0 K", "program": "dft", "known_error": "In our tests against measurements, in r²SCAN, electronic permittivities of main-group and closed-shell compounds were typically 4% too high (65 crystals), and static ones under 20 were 4% off (85, mostly measured at room temperature)."}, "notes": ["In our tests on crystals that have gaps under 1.5 eV and no Pb or Bi, the electronic permittivity was up to 40% off.", "The indices and the reflectance, at normal incidence, hold well below the gap and above the vibrations, and the polarisability is by Clausius and Mossotti's relation. A single permittivity is a mean over directions, and the single index and the reflectance follow from the mean electronic permittivity. The principal indices are listed lowest first, and the birefringence is their spread.", "Tensors have x along a and y in the plane of a and b, and a Born tensor is that of the atom at its site's listed position, with a row for each direction of the field.", "The listed frequencies are harmonic, at Γ and transverse, with each degenerate set given once. Stability away from Γ wasn't calculated.", "The values leave out spin–orbit coupling.", "The remaining notes are on the crystal's structure and ground state.", "Without spin–orbit coupling, a narrow gap in r²SCAN+rVV10 of a compound of Sb, Te, Hg or Tl can be too wide as well as too narrow.", "With spin–orbit coupling a gap in r²SCAN+rVV10 is usually too narrow, so it needn't be nearer the real one than the gap without."], "caution": "Some of these results are doubtful; see the notes after them.", "structure": {"cell": {"a": 7.253, "c": 7.291}, "sites": [["Y", "2c", "1/3", "2/3", 0], ["Si", "2e", 0, 0, 0.1581], ["Te", "6k", 0.3307, 0, 0.2649]], "relaxed_in": "r²SCAN+rVV10", "starting_structure": "a guess, made by putting other elements into another crystal's structure, and relaxing or resizing it with learned potentials"}, "values": {"static_permittivity": 11.1, "electronic_permittivity": 7.91, "ionic_permittivity": 3.23, "refractive_index": 2.81, "principal_refractive_indices": [2.458, 2.975, 2.975], "birefringence": 0.516, "reflectance_below_the_gap": 0.226, "electronic_polarisability_Å3_per_formula_unit": 27.7, "static_permittivity_tensor": [[13.5, 0, 0], [0, 13.5, 0], [0, 0, 6.4]], "electronic_permittivity_tensor": [[8.85, 0, 0], [0, 8.85, 0], [0, 0, 6.04]], "born_charges_e": [{"site": "Y", "mean": 3.19, "tensor": [[3.96, 0, 0], [0, 3.96, 0], [0, 0, 1.65]]}, {"site": "Si", "mean": 1.89, "tensor": [[2.6, 0, 0], [0, 2.6, 0], [0, 0, 0.47]]}, {"site": "Te", "mean": -1.69, "tensor": [[-2.36, 0, 0.5], [0, -2.01, 0], [0.07, 0, -0.71]]}], "infrared_active_frequencies_cm-1": [70, 89, 110, 141, 182, 240, 348], "permittivity_that_each_adds": [0.02, 0.01, 0.02, 2.65, 0.07, 0.05, 0.43], "other_optical_frequencies_cm-1": [37, 76, 83, 95, 103, 112, 143, 145, 161, 348, 507], "highest_polar_longitudinal_frequency_cm-1": 361}, "ground_state": {"method": "r²SCAN+rVV10", "program": "dft", "energy_above_hull_meV_per_atom": 7, "magnetic_order": "none"}, "notes_on_the_results": {"notes": ["The least direct gap is only 1.31 eV in r²SCAN+rVV10, whose gaps are usually too narrow, so the electronic permittivity and the figures that grow with it may be too large. In our tests r²SCAN's ε∞ was 7% above measurement in GaAs, but 29% in Cu₂O, whose band edge has d states.", "Of the 3.23 that the ions add to the mean permittivity, 2.65 comes from the vibration at 141 cm⁻¹ (kinetic energy 71% Y and 29% Te) and 0.43 from that at 348 cm⁻¹ (88% Si and 12% Te). The polar vibrations' mean frequency, weighted by what each adds and taken over inverse squares, is 152 cm⁻¹.", "The lowest optical vibration's kinetic energy is 75% Te and 25% Y, and the highest one's 99% Si.", "The structure's symmetry forbids piezoelectricity.", "The remaining notes are on the crystal's structure and ground state.", "The crystal lies 7 meV per atom above another structure of this formula, one from our own calculations in space group P-1."]}, "run_times": {"this_property": ["r²SCAN+rVV10 finite-difference Γ-point phonons with their ground state (10 atoms, 81 k-points): 37 s on 16 vCPUs (AMD EPYC).", "r²SCAN DFPT permittivity and Born charges with their ground state (10 atoms, 81 k-points, 375-point k-mesh for the density and further k-points of its own for the field's response): 77 s on 16 vCPUs (AMD EPYC).", "Together these used 30 vCPU-minutes."]}}